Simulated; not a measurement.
{"material": "amorphous Al₀.₈B₀.₂O₁.₅ on 4H-SiC", "family": "amorphous insulators on GaN and silicon carbide", "design": {"channel": "4H-SiC", "host": "Al", "guest": "B", "share": 0.2, "nitrogen": 0}, "what": "one cell of amorphous Al₀.₈B₀.₂O₁.₅", "formula": "Al40B10O75", "method": "Quenched from the melt with the learned potential PET-MAD, which also gave the vibrations, and relaxed with its cell in r²SCAN (our DFT code). The gap with vibrations is from one snapshot, so its difference from the gap at rest is noisy. A gap is at Γ. It passes over one filled level for every 20 anions, and up to as many empty ones that are spread over fewer than ten atoms. Our DFT code is version 0.2.0, and VASP is version 6.6.1, in our patched build r10. PET-MAD gives forces in two ways, as the gradient of its energy and by a quicker direct prediction, which needn't agree with it. This cell was quenched with the gradient, and the glasses in the method's own check against measurements with the direct forces. The optical permittivity is from r²SCAN in VASP.", "check_against_measurements": {"summary": "Barriers for holes were compared with 18 photoemission values from three groups, mostly of simple oxides on GaN. A change of insulator within one group's values was 0.63 eV off, against 1.03 eV for predicting no change, but among the metal oxides alone it was hardly better than predicting no change. Barriers for electrons failed the same check (1.6 eV off, no better than no change), and oxynitrides, the interface's own dipole and the other properties are unchecked.", "properties": {"barrier for holes": {"bar": "missed, with an error in a change of 0.63 eV, where 0.5 was allowed and predicting no change gives 1.03", "least_change_taken_as_resolved": "0.65 eV"}}, "failed": {"barrier for electrons": "an error in a change of 1.63 eV, against a bar of 0.50 and 1.60 for predicting no change"}}, "known_limit": "Against 12 measured cases on GaN and SiC, ten of this method's conduction edges were within about 0.8 eV, as often high as low. MgO's was about 3 eV too low, and that of an oxide of Al and Ti 1.5 eV too high. So a change in the barrier for electrons between insulators was no better than predicting none.", "caveats": ["By our own rule, a cell is partly crystallised if its cations' strongest Bragg peak is over half a perfect crystal's. Glassy ones have 0.15 to 0.4 of it, and some lie between.", "The hybrid's gaps of these glasses can miss those of real films by about 2 eV either way. Silica's is 9.9 eV against a measured 8.9 (Afanas'ev and Stesmans, 2000), and MgO's barriers on GaN are 2.3 eV for holes and 0.1 for electrons, against a measured 1.2 and 2.8 (Supardan and colleagues, 2019)."], "quench_ps": 14.4, "partly_crystallised": false, "density_g_cm3": 2.676, "optical_permittivity_zz": 2.494, "gap_ev": {"r2scan": 4.365, "hse06": 5.487, "dielectric_dependent_pbe0": 7.758, "dielectric_dependent_pbe0_with_vibrations": 7.675}, "cations": {"Al": {"anions_around": 4.425, "median_bond_angstrom": 1.803}, "B": {"anions_around": 3.0, "median_bond_angstrom": 1.37}}, "largest_force_left_ev_angstrom": 0.022, "structure_from_learned_potential": {"lattice_angstrom": [[11.4, 0.0, 0.0], [0.0, 11.4, 0.0], [0.0, 0.0, 11.4]], "sites_fractional": [["O", 0.6219, 0.6667, 0.0475], ["O", 0.3626, 0.8945, 0.3028], ["B", 0.7142, 0.9463, 0.0323], ["O", 0.8161, 0.8689, 0.7322], ["Al", 0.7728, 0.6062, 0.0509], ["O", 0.2528, 0.4103, 0.6023], ["O", 0.9828, 0.722, 0.7763], ["Al", 0.4855, 0.257, 0.4901], ["Al", 0.8658, 0.1966, 0.2972], ["O", 0.9739, 0.0664, 0.6033], ["O", 0.9816, 0.2854, 0.6818], ["O", 0.4047, 0.4889, 0.7943], ["Al", 0.612, 0.2245, 0.2461], ["Al", 0.384, 0.4736, 0.6371], ["O", 0.5577, 0.0828, 0.8001], ["Al", 0.9051, 0.5679, 0.8004], ["O", 0.016, 0.8402, 0.517], ["B", 0.8624, 0.9338, 0.2811], ["O", 0.3968, 0.8437, 0.5021], ["Al", 0.1607, 0.5587, 0.3182], ["O", 0.9445, 0.8445, 0.2885], ["O", 0.0358, 0.6473, 0.3074], ["O", 0.7926, 0.0328, 0.047], ["Al", 0.0716, 0.0929, 0.2343], ["O", 0.4681, 0.8544, 0.9228], ["O", 0.8991, 0.0447, 0.2645], ["Al", 0.3399, 0.7755, 0.9702], ["O", 0.4786, 0.4077, 0.5342], ["O", 0.6775, 0.5175, 0.4336], ["O", 0.2762, 0.668, 0.3519], ["O", 0.0209, 0.6312, 0.542], ["Al", 0.5305, 0.7064, 0.6781], ["Al", 0.4811, 0.9564, 0.7996], ["O", 0.5532, 0.8601, 0.6998], ["O", 0.763, 0.2777, 0.2097], ["O", 0.5033, 0.1194, 0.2025], ["Al", 0.355, 0.1578, 0.1655], ["Al", 0.2855, 0.7809, 0.2372], ["O", 0.7454, 0.9011, 0.2877], ["O", 0.8882, 0.2412, 0.4373], ["Al", 0.9745, 0.73, 0.1727], ["O", 0.2159, 0.8693, 0.9477], ["Al", 0.9674, 0.7313, 0.4186], ["B", 0.2264, 0.1423, 0.9729], ["O", 0.1688, 0.2387, 0.0271], ["O", 0.6628, 0.7072, 0.6001], ["Al", 0.6436, 0.0573, 0.4693], ["O", 0.4576, 0.5265, 0.0391], ["Al", 0.2249, 0.3829, 0.061], ["O", 0.3227, 0.0997, 0.0264], ["Al", 0.3265, 0.7011, 0.4967], ["O", 0.5519, 0.3097, 0.357], ["Al", 0.9891, 0.2201, 0.5481], ["Al", 0.9296, 0.0525, 0.9846], ["O", 0.2207, 0.0061, 0.5207], ["O", 0.5604, 0.6668, 0.8246], ["O", 0.6845, 0.111, 0.3285], ["O", 0.5356, 0.9622, 0.3916], ["O", 0.2522, 0.4553, 0.9321], ["O", 0.7992, 0.1388, 0.7533], ["O", 0.9537, 0.9698, 0.8582], ["Al", 0.4679, 0.4176, 0.1437], ["Al", 0.7295, 0.7421, 0.2917], ["O", 0.6508, 0.4625, 0.9031], ["O", 0.9939, 0.2276, 0.1998], ["O", 0.8142, 0.706, 0.4216], ["Al", 0.2249, 0.1359, 0.4221], ["B", 0.9726, 0.5559, 0.6222], ["O", 0.3659, 0.1823, 0.451], ["O", 0.3124, 0.6529, 0.8833], ["O", 0.1713, 0.502, 0.168], ["B", 0.3112, 0.5347, 0.8729], ["B", 0.0677, 0.5147, 0.0969], ["O", 0.5992, 0.3395, 0.1276], ["Al", 0.6054, 0.9899, 0.2438], ["Al", 0.8934, 0.2638, 0.7967], ["Al", 0.0699, 0.7598, 0.6494], ["O", 0.8344, 0.4086, 0.831], ["O", 0.7762, 0.4615, 0.1046], ["O", 0.0751, 0.0716, 0.3875], ["O", 0.5923, 0.1691, 0.5655], ["B", 0.7111, 0.3966, 0.8273], ["O", 0.9338, 0.206, 0.9434], ["O", 0.1771, 0.4452, 0.4128], ["Al", 0.1019, 0.8847, 0.0515], ["Al", 0.7516, 0.6076, 0.5233], ["O", 0.7327, 0.9712, 0.5497], ["Al", 0.51, 0.6497, 0.1637], ["Al", 0.6024, 0.7735, 0.9376], ["O", 0.1772, 0.1014, 0.874], ["O", 0.965, 0.82, 0.0279], ["O", 0.2226, 0.7454, 0.5974], ["B", 0.4307, 0.9014, 0.3983], ["O", 0.4833, 0.5168, 0.2621], ["O", 0.848, 0.5576, 0.6347], ["O", 0.2307, 0.1297, 0.2559], ["O", 0.7301, 0.8619, 0.9424], ["O", 0.0276, 0.5147, 0.7171], ["O", 0.142, 0.2587, 0.4989], ["O", 0.3506, 0.3206, 0.1393], ["O", 0.0512, 0.4144, 0.0345], ["Al", 0.8839, 0.0107, 0.7185], ["Al", 0.6994, 0.8555, 0.6379], ["Al", 0.8895, 0.8099, 0.8761], ["O", 0.1497, 0.8069, 0.1735], ["Al", 0.2721, 0.8977, 0.6131], ["O", 0.3777, 0.7341, 0.1193], ["O", 0.817, 0.691, 0.1742], ["O", 0.0558, 0.0302, 0.0855], ["O", 0.0027, 0.6066, 0.0825], ["O", 0.3376, 0.9485, 0.7448], ["O", 0.6581, 0.3209, 0.7536], ["O", 0.6176, 0.9321, 0.1005], ["Al", 0.0167, 0.2696, 0.0546], ["Al", 0.6477, 0.1722, 0.7201], ["O", 0.4236, 0.6244, 0.5945], ["O", 0.8261, 0.6489, 0.9096], ["Al", 0.522, 0.5352, 0.8988], ["Al", 0.5488, 0.4597, 0.3956], ["Al", 0.1994, 0.9625, 0.8217], ["Al", 0.065, 0.9838, 0.5137], ["B", 0.7198, 0.3689, 0.1414], ["B", 0.1911, 0.3731, 0.5072], ["O", 0.1282, 0.9021, 0.7017], ["O", 0.5799, 0.7273, 0.2767]]}, "structure_after_r2scan": {"lattice_angstrom": [[11.451, -0.115, -0.17], [-0.115, 11.761, 0.194], [-0.17, 0.194, 11.005]], "sites_fractional": [["O", 0.6236, 0.6602, 0.0476], ["O", 0.3712, 0.8857, 0.2959], ["B", 0.7104, 0.9502, 0.0244], ["O", 0.8235, 0.8573, 0.7291], ["Al", 0.7762, 0.6083, 0.0551], ["O", 0.2546, 0.4038, 0.6045], ["O", 0.9967, 0.7239, 0.786], ["Al", 0.4868, 0.2558, 0.4979], ["Al", 0.8603, 0.1867, 0.2843], ["O", 0.9822, 0.0669, 0.6057], ["O", 0.9575, 0.292, 0.6678], ["O", 0.3974, 0.4935, 0.7994], ["Al", 0.6089, 0.2276, 0.247], ["Al", 0.384, 0.4703, 0.6391], ["O", 0.5612, 0.0753, 0.8128], ["Al", 0.9092, 0.5698, 0.8116], ["O", 0.0193, 0.8448, 0.5174], ["B", 0.8622, 0.9316, 0.2763], ["O", 0.4023, 0.8391, 0.5053], ["Al", 0.152, 0.5618, 0.3248], ["O", 0.9438, 0.8456, 0.2834], ["O", 0.033, 0.6526, 0.3114], ["O", 0.7957, 0.0296, 0.0349], ["Al", 0.0669, 0.0895, 0.2318], ["O", 0.4696, 0.8434, 0.924], ["O", 0.8986, 0.0404, 0.26], ["Al", 0.3365, 0.7728, 0.9664], ["O", 0.4828, 0.4007, 0.547], ["O", 0.6816, 0.5144, 0.4509], ["O", 0.2724, 0.6652, 0.3567], ["O", 0.0277, 0.6405, 0.549], ["Al", 0.5285, 0.7092, 0.6713], ["Al", 0.4879, 0.9503, 0.8041], ["O", 0.5582, 0.8587, 0.7017], ["O", 0.758, 0.2738, 0.195], ["O", 0.4975, 0.1269, 0.2052], ["Al", 0.3502, 0.1668, 0.1663], ["Al", 0.2887, 0.7741, 0.2353], ["O", 0.7445, 0.9014, 0.2847], ["O", 0.8824, 0.2298, 0.4276], ["Al", 0.9749, 0.7277, 0.1712], ["O", 0.2202, 0.8748, 0.9474], ["Al", 0.9686, 0.7379, 0.4203], ["B", 0.2228, 0.1551, 0.9613], ["O", 0.163, 0.2475, 0.0107], ["O", 0.6588, 0.7127, 0.5932], ["Al", 0.6478, 0.0603, 0.4724], ["O", 0.4579, 0.5274, 0.0408], ["Al", 0.2147, 0.3872, 0.0624], ["O", 0.3209, 0.1196, 0.0197], ["Al", 0.3241, 0.7017, 0.5023], ["O", 0.5614, 0.3094, 0.3658], ["Al", 0.9849, 0.2156, 0.5437], ["Al", 0.9305, 0.0528, 0.973], ["O", 0.2333, 0.005, 0.5131], ["O", 0.5587, 0.6644, 0.8212], ["O", 0.6862, 0.1112, 0.3245], ["O", 0.5385, 0.9638, 0.3939], ["O", 0.2417, 0.4692, 0.9356], ["O", 0.8017, 0.1165, 0.7475], ["O", 0.9598, 0.9641, 0.8547], ["Al", 0.461, 0.4193, 0.1501], ["Al", 0.7295, 0.7476, 0.2898], ["O", 0.6361, 0.4515, 0.8748], ["O", 0.9893, 0.2184, 0.1888], ["O", 0.8158, 0.7104, 0.4246], ["Al", 0.2237, 0.1395, 0.4222], ["B", 0.9786, 0.5656, 0.6318], ["O", 0.3633, 0.193, 0.4498], ["O", 0.3068, 0.658, 0.8748], ["O", 0.1651, 0.5087, 0.1725], ["B", 0.3052, 0.5429, 0.8727], ["B", 0.059, 0.5131, 0.1017], ["O", 0.5895, 0.3448, 0.1289], ["Al", 0.6033, 0.9975, 0.2397], ["Al", 0.8709, 0.261, 0.7848], ["Al", 0.0771, 0.7646, 0.6547], ["O", 0.8422, 0.4224, 0.8461], ["O", 0.7653, 0.4646, 0.1019], ["O", 0.0746, 0.0738, 0.3913], ["O", 0.5941, 0.1639, 0.5716], ["B", 0.7245, 0.3955, 0.8341], ["O", 0.9288, 0.2031, 0.9314], ["O", 0.1559, 0.4447, 0.4184], ["Al", 0.1028, 0.8861, 0.0492], ["Al", 0.7525, 0.6147, 0.5297], ["O", 0.7386, 0.9743, 0.5551], ["Al", 0.51, 0.6431, 0.165], ["Al", 0.6034, 0.7665, 0.9336], ["O", 0.176, 0.1069, 0.8611], ["O", 0.9696, 0.8131, 0.0272], ["O", 0.2294, 0.7509, 0.6063], ["B", 0.4369, 0.8974, 0.3971], ["O", 0.4843, 0.5128, 0.2708], ["O", 0.8539, 0.5723, 0.6446], ["O", 0.2261, 0.1314, 0.2527], ["O", 0.7229, 0.8616, 0.9426], ["O", 0.0317, 0.5195, 0.73], ["O", 0.14, 0.2556, 0.5023], ["O", 0.341, 0.3263, 0.1456], ["O", 0.0461, 0.4127, 0.043], ["Al", 0.8843, 0.0006, 0.7088], ["Al", 0.701, 0.8529, 0.6363], ["Al", 0.8973, 0.8056, 0.8743], ["O", 0.1521, 0.8034, 0.1733], ["Al", 0.2816, 0.8982, 0.6114], ["O", 0.376, 0.7236, 0.1192], ["O", 0.8169, 0.6934, 0.177], ["O", 0.056, 0.0257, 0.0812], ["O", 0.9876, 0.598, 0.0858], ["O", 0.3446, 0.9539, 0.7457], ["O", 0.7077, 0.2928, 0.7769], ["O", 0.6131, 0.95, 0.0933], ["Al", 0.0124, 0.2699, 0.0417], ["Al", 0.655, 0.1562, 0.7296], ["O", 0.4236, 0.6189, 0.5913], ["O", 0.8233, 0.6543, 0.9079], ["Al", 0.5225, 0.535, 0.8982], ["Al", 0.5555, 0.4549, 0.4066], ["Al", 0.2069, 0.9723, 0.8186], ["Al", 0.0754, 0.9841, 0.5244], ["B", 0.7117, 0.3701, 0.1359], ["B", 0.184, 0.3693, 0.5107], ["O", 0.1355, 0.9096, 0.6944], ["O", 0.5818, 0.7217, 0.2778]]}, "run_times": ["r²SCAN and HSE06 on the channel's crystal in our DFT code (8 atoms): 8 s on 16 vCPUs (Intel Xeon).", "melt and quench of the insulator on the channel with PET-MAD, 10 runs (295 atoms): 812 to 2,198 s each on 16 vCPUs (AMD EPYC, Intel Xeon).", "r²SCAN relaxation of the stack in our DFT code, 10 runs (391 atoms): 185 to 352 s each on 16 vCPUs (AMD EPYC, Intel Xeon).", "melt, quench and vibrations of the glass with PET-MAD, on its energy's gradient, 6 runs (125 atoms): 3,114 to 3,451 s each on 4 vCPUs (Intel Xeon).", "r²SCAN relaxation of the glass in our DFT code, 6 runs (125 atoms): 137 to 640 s each on 16 vCPUs (AMD EPYC, Intel Xeon).", "levels of the glass in our DFT code, once with HSE06 and twice with dielectric-dependent PBE0, 6 runs (125 atoms): 153 to 411 s each on 16 vCPUs (AMD EPYC, Intel Xeon)."]}